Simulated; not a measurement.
{"formula": "C4H16In2N2S7Sb2", "space_group": "C2/c", "property": "spin–orbit splittings at the band edges", "method": {"name": "r²SCAN with spin–orbit coupling", "program": "dft", "known_error": "In our tests on 11 semiconductors with no atom heavier than tellurium, r²SCAN's split-off energies were typically 5% under the measured ones (in Carrier and Wei, arXiv:cond-mat/0403409), while its gaps are usually too narrow, and its spin splittings have had only one test against measurement (Sakano et al., arXiv:1205.3005)."}, "notes": ["The bands, and so the gap, were made self-consistent with spin–orbit coupling, with no atom moved.", "The crystal has an inversion, which with time reversal keeps every level twofold, so no band's spins are split.", "Coordinates of k are in the reciprocal axes of the conventional cell.", "The remaining notes are on the crystal's structure and ground state.", "The gap in r²SCAN+rVV10 is typically 20 to 30% too narrow, by our tests."], "values": {"r²SCAN_gap_without_the_coupling_eV": 3.09, "r²SCAN_gap_with_the_coupling_eV": 3.05, "valence_top_at": "near k = (0.72, 0.22, 0.08)", "conduction_bottom_at": "zone-boundary point k = (0.5, 0.5, 0)", "valence_spin_splitting_meV": 0, "valence_spin_splitting_coefficient_α_eV_Å": 0, "conduction_spin_splitting_meV": 0, "conduction_spin_splitting_coefficient_α_eV_Å": 0}, "structure": {"cell": {"a": 19.388, "b": 6.973, "c": 16.691, "beta": 123.79}, "sites": [["N", "8f", 0.1914, 0.0756, 0.3499], ["H", "8f", 0.1303, 0.0627, 0.3292], ["H", "8f", 0.1623, 0.1458, 0.212], ["H", "8f", 0.1662, 0.3447, 0.2823], ["H", "8f", 0.1809, 0.1812, 0.7787], ["H", "8f", 0.2223, 0.2053, 0.9044], ["H", "8f", 0.2254, 0.1282, 0.419], ["H", "8f", 0.2147, 0.3935, 0.132], ["H", "8f", 0.2602, 0.2328, 0.3104], ["In", "8f", 0.0451, 0.2685, 0.8933], ["Sb", "8f", 0.0353, 0.2333, 0.4514], ["C", "8f", 0.1952, 0.2102, 0.2836], ["C", "8f", 0.2223, 0.1189, 0.8501], ["S", "4e", 0, 0.9299, 0.25], ["S", "8f", 0.0795, 0.365, 0.6096], ["S", "8f", 0.124, 0.4325, 0.4222], ["S", "8f", 0.1349, 0.034, 0.0211]], "relaxed_in": "r²SCAN+rVV10", "starting_structure": "a measured one from the Crystallography Open Database"}, "ground_state": {"method": "r²SCAN+rVV10", "program": "dft", "energy_above_hull_meV_per_atom": 47, "magnetic_order": "none"}, "notes_on_the_results": {"notes": ["Without the coupling, neither edge is a threefold level that lies clear of the other bands, so no split-off energy is given."]}, "run_times": {"this_property": ["r²SCAN single point, 2 runs (66 atoms): 11 s (15 k-points) and 17 s (48 k-points) on 16 vCPUs (AMD EPYC).", "r²SCAN single point with band energies, 3 runs (66 atoms, 15 k-points): from 18 s (bands at 15 k-points) to 39 s (bands at 70 k-points) on 16 vCPUs (AMD EPYC), summing to 95 s.", "r²SCAN+SOC single point with band energies (66 atoms, 15 k-points, with a search for the band edges over many further k-points): 43 s on 16 vCPUs (AMD EPYC).", "Together these used 44 vCPU-minutes."]}}